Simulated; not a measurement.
{"formula": "CrCo3As4", "space_group": "Pm", "property": "electric field gradients and quadrupole couplings", "method": {"name": "r²SCAN", "program": "dft", "known_error": "In our tests on 74 crystals, none a known magnet or with a U, 83 quadrupole couplings lay typically 10% from the measured ones, but small ones can be far off, and in four salts with nearly degenerate d orbitals Fe's Mössbauer splittings were mostly 1.6 to 3 times too large."}, "notes": ["The gradients are for atoms at rest. Vzz is the tensor's principal value of largest size. A coupling is the size of eQVzz/h, for the isotope's tabulated quadrupole moment Q (Stone, IAEA, INDC(NDS)-0833, 2021). A site's number counts its element's sites in the structure's order.", "The gradients are those of the magnetic state, whose order, uneven filling of the orbitals or slight distortion can give a site a gradient or an asymmetry that the structure's symmetry forbids. Where it makes a site's atoms differ, the largest is given. An NQR line leaves out the hyperfine field of that order, which would split it.", "The remaining notes are on the crystal's structure and ground state.", "r²SCAN puts the magnetic metals Cr, Fe and Co too low in energy beside many of their compounds, so one that has been made can seem unstable, most of all where that element is among its competing phases.", "r²SCAN can give a metal moments that are too large, or that the real one lacks, and can choose the wrong order."], "caution": "Some of these results are doubtful; see the notes after them.", "structure": {"cell": {"a": 5.184, "b": 3.559, "c": 6.132, "beta": 90.39}, "sites": [["Cr", "1a", 0, 0, 0], ["Co", "1a", 0.4997, 0, 0.0488], ["Co", "1b", 0.4927, 0.5, 0.5064], ["Co", "1b", 0.9951, 0.5, 0.5642], ["As", "1a", 0.2217, 0, 0.3695], ["As", "1a", 0.7124, 0, 0.6845], ["As", "1b", 0.2974, 0.5, 0.8537], ["As", "1b", 0.7666, 0.5, 0.2041]], "relaxed_in": "r²SCAN", "starting_structure": "a calculated one, made by putting other elements into a structure from the Materials Project or the Crystallography Open Database and relaxing it with the learned potential PET-OMat"}, "values": {"sites": {"Cr": {"Vzz_1e21_V_per_m2": -2.18, "asymmetry": 0.86, "isotope": "53Cr", "quadrupole_coupling_size_MHz": 7.92, "highest_NQR_line_MHz": 4.42}, "Co1": {"Vzz_1e21_V_per_m2": -0.89, "asymmetry": 0.76, "isotope": "59Co", "quadrupole_coupling_size_MHz": 9.04, "highest_NQR_line_MHz": 1.82}, "Co2": {"Vzz_1e21_V_per_m2": 1.04, "asymmetry": 0.82, "isotope": "59Co", "quadrupole_coupling_size_MHz": 10.5, "highest_NQR_line_MHz": 2.09}, "Co3": {"Vzz_1e21_V_per_m2": 0.86, "asymmetry": 0.21, "isotope": "59Co", "quadrupole_coupling_size_MHz": 8.78, "highest_NQR_line_MHz": 1.87}, "As1": {"Vzz_1e21_V_per_m2": 4.57, "asymmetry": 0.91, "Vzz_axis": "at 50° to its shortest bond (to Co)", "isotope": "75As", "quadrupole_coupling_size_MHz": 34.4, "highest_NQR_line_MHz": 19.4}, "As2": {"Vzz_1e21_V_per_m2": 11.9, "asymmetry": 0.6, "Vzz_axis": "at 83° to its shortest bond (to Co)", "isotope": "75As", "quadrupole_coupling_size_MHz": 89.7, "highest_NQR_line_MHz": 47.4}, "As3": {"Vzz_1e21_V_per_m2": 4.3, "asymmetry": 0.07, "Vzz_axis": "at 43° to its shortest bond (to Co)", "isotope": "75As", "quadrupole_coupling_size_MHz": 32.3, "highest_NQR_line_MHz": 16.2}, "As4": {"Vzz_1e21_V_per_m2": 10.8, "asymmetry": 0.5, "Vzz_axis": "at 87° to its shortest bond (to Co)", "isotope": "75As", "quadrupole_coupling_size_MHz": 80.9, "highest_NQR_line_MHz": 42.1}}}, "ground_state": {"method": "r²SCAN", "program": "dft", "energy_above_hull_meV_per_atom": 55, "magnetic_order": "antiferromagnetic"}, "notes_on_the_results": {"notes": ["By Löwdin's projections, As1's p orbital along the axis of Vzz holds 1.18 electrons, and the two across it 1.24 each on average; As2's p orbital along the axis of Vzz holds 1.11 electrons, and the two across it 1.25 each on average; As4's p orbital along the axis of Vzz holds 1.16 electrons, and the two across it 1.27 each on average. These counts move charge from anions to cations, so they compare only between sites with like neighbours, and to about 0.03 electron. In our tests an imbalance of under 0.2 electron followed the gradient poorly.", "At Cr, Co1, Co2 and Co3, a coarser mesh of k-points may change the gradient by up to a quarter, or by 0.04 × 10²¹ V/m² where it is small.", "Where the asymmetry is near 1, Vzz's sign and axis say little.", "The remaining notes are on the crystal's structure and ground state.", "Against the structure on which the magnetic orders were first compared, the lowest one's relaxation strains the crystal by up to 1.9% and shifts atoms by up to 0.07 Å."]}, "run_times": {"this_property": ["r²SCAN single point with electric field gradients, 2 runs (16 atoms, spin-polarised): 3.5 min (378 k-points) and 6.9 min (832 k-points) on 16 vCPUs (AMD EPYC).", "r²SCAN single point (16 atoms, 384 k-points, spin-polarised): 3.7 min on 16 vCPUs (AMD EPYC).", "Together these used 3.8 vCPU-hours."]}}